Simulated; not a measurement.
{"formula": "AgCuF4", "space_group": "I4/mcm", "property": "magnetic ordering temperature, exchange couplings and magnons", "method": {"name": "r²SCAN linear response, with a classical Monte Carlo", "program": "The DFT code and UppASD 6.0.2", "known_error": "Our tests had too few crystals with such spins to give its error, but a weak ferromagnet's temperature can be over ten times too high."}, "notes": ["These values belong to the calculated collinear order, which may well not be the real one, and another order would have others.", "The spins are turned slightly, with all the electrons free to relax, and the energy is mapped on E = −Σ J e·e over pairs of unit vectors, so a positive J favours parallel spins.", "The response is on a k-mesh of 600 points, with 132 empty bands and a smearing of 0.1 eV.", "The response leaves out the U with which the crystal was relaxed.", "The Curie–Weiss temperature is much rougher than an ordering temperature, and can have the wrong sign where couplings compete.", "The remaining notes are on the crystal's structure and ground state.", "r²SCAN+U can choose the wrong magnetic order, or give one to a crystal that really has none."], "caution": "Some of these results are doubtful; see the notes after them.", "structure": {"cell": {"a": 5.32, "c": 10.309}, "sites": [["Ag", "4a", 0, 0, 0.25], ["Cu", "4d", 0, 0.5, 0], ["F", "16l", 0.1808, 0.6808, 0.1253]], "relaxed_in": "r²SCAN+U (U = 3 eV on Cu)", "starting_structure": "a calculated one from the Open Quantum Materials Database"}, "values": {"curie_temperature_K": null}, "ground_state": {"method": "r²SCAN+U", "program": "dft", "energy_above_hull_meV_per_atom": 93, "magnetic_order": "ferrimagnetic", "kind_of_order_is_decided_in_this_method": false}, "notes_on_the_results": {"notes": ["This response gave KCuF₃ over four times its measured temperature, so for a fluoride with spins on Cu none of the figures below is given as a value.", "An oxide or a halide without a gap is often a false metal, whose couplings can be far from the real crystal's.", "In this calculation it is a metal. Its spins are Ag 0.62 and Cu 0.62 μB, with what they induce around them. Divalent silver is like divalent copper, for which KCuF₃ came out over four times too warm, and it has hardly been tested here.", "The chief couplings in meV, each with the first atom's number of such neighbours and how their spins lie: Ag–Cu −4.4 (8 at 3.70 Å, opposed), +0.47 (8 at 6.48 Å, opposed), −0.09 (8 at 6.48 Å, opposed); Ag–Ag +14.1 (4 at 3.76 Å, parallel), −1.4 (4 at 5.32 Å, parallel); Cu–Cu −0.47 (4 at 3.76 Å, parallel), +2.5 (4 at 6.38 Å, parallel), −0.4 (4 at 6.38 Å, parallel). They are chosen by strength, number and nearness, and the strongest left out is Cu–Cu −1.0 (2 at 5.15 Å, parallel).", "All of one atom's couplings add up to: Ag +86.5, Cu +36.0 meV. In such a sum each counts as positive where it favours this order. The model fades them out between 7 and 14 Å, and each sum is of the faded ones, though the chief couplings are given whole. In the model, parallel spins lie 31 meV per spin above this order, with the structure held.", "In the model this order is stable against every small turn, so no spiral, canting or other order lies lower.", "In a classical Monte Carlo (UppASD) it orders at 200 K, against 271 K in mean field. Moments this small change their size as they turn, which the model leaves out, so the temperatures may be wrong by a factor of two or more. The Curie–Weiss temperature is −4.9 K.", "Magnons, by UppASD's linear spin-wave theory without anisotropy: their band is 491 meV wide, and long waves travel at 48 km/s. The higher magnons would be broadened by the electrons' spin flips. The model holds these small moments at a fixed size, so its magnons may be far off.", "The remaining notes are on the crystal's structure and ground state.", "The magnetic order is undecided, since the lowest states are too close to rank with confidence.", "The crystal comes out as a metal with its U, which suits insulators: a U favours moments, and an order of charges or orbitals that would open a gap can be missed."]}, "run_times": {"this_property": ["r²SCAN single point (12 atoms, 5×5×5 k-mesh, spin-polarised, light settings): 15 s on 4 vCPUs (AMD EPYC).", "r²SCAN single point with exchange couplings (12 atoms, 600 k-points, spin-polarised): 29 min on 16 vCPUs (AMD EPYC).", "UppASD, classical Heisenberg Monte Carlo temperature scan with the model's ground state and spin waves (4 spins and 640 couplings per cell, supercells of some thousands of spins): 20 s on 16 vCPUs (Intel Xeon).", "Together these used 7.7 vCPU-hours."]}}